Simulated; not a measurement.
{"formula": "Ba6RhAu", "space_group": "C2/m", "property": "plasma frequency and Fermi velocity", "method": {"name": "r²SCAN+rVV10", "program": "The DFT code and BoltzTraP2 26.3.1", "known_error": "In our tests on 28 metals, its plasma frequencies missed the measured ones by 13% in the median and were mostly too high, most of all in the magnets Fe and FeSn, at 1.7 and 2.6 times the measured."}, "notes": ["BoltzTraP2 interpolated the bands from 1200 irreducible k-points. The sums over the Fermi surface are at 300 K, without spin–orbit coupling. The plasma frequency is Drude's, unscreened. All electrons are taken to have one mean free path λ, which isn't calculated. Correlations that make electrons heavier are left out."], "values": {"plasma_frequency_eV": 1.99, "rms_fermi_velocity_1e5_m_per_s": 3.32, "resistivity_times_mean_free_path_1e-16_ohm_m2": 43.2, "lowest_plasma_frequency_eV": 1.53, "highest_plasma_frequency_eV": 2.29, "resistivity_times_mean_free_path_along_best_axis_1e-16_ohm_m2": 33.7, "resistivity_times_mean_free_path_along_worst_axis_1e-16_ohm_m2": 64.9}, "structure": {"cell": {"a": 7.833, "b": 13.593, "c": 7.807, "beta": 107.62}, "sites": [["Ba", "4i", 0.2477, 0, 0.7659], ["Ba", "8j", 0.2305, 0.1569, 0.2427], ["Rh", "2a", 0, 0, 0], ["Au", "2d", 0, 0.5, 0.5]], "relaxed_in": "r²SCAN+rVV10", "starting_structure": "a calculated one from the Open Quantum Materials Database"}, "ground_state": {"method": "r²SCAN+rVV10", "program": "dft", "energy_above_hull_meV_per_atom": 4, "magnetic_order": "none"}, "notes_on_the_results": {"notes": ["The plasma frequency is 2.29 eV at 11° from c, 2.08 at 11° from the normal to the bc plane and 1.53 along b, with a root mean square of 1.99. On their own k-mesh, these sums have 0.68 states per eV and atom at the Fermi level.", "The resistivity times λ is 33.7 × 10⁻¹⁶ Ω m² at 10° from [10−1], 41.1 at 10° from [101] and 64.9 along b, with a harmonic mean of 43.2."]}, "run_times": {"this_property": ["r²SCAN+rVV10 single point with band energies, 7 runs (8 atoms, 5×5×5 k-mesh): from 15 s (bands at 64 k-points) to 34 s (bands at 320 k-points) on 16 vCPUs, summing to 2.8 min.", "BoltzTraP2, band interpolation and Boltzmann transport, 4 runs (8 atoms, 7 bands): from 3 s (64 irreducible k-points) to 8 s (1,200 irreducible k-points) on 4 vCPUs (AMD EPYC), summing to 18 s.", "Together these used 47 vCPU-minutes."]}}